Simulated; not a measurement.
{"formula": "PbHfO3", "space_group": "Pbam", "property": "the elastic constants, and the bulk, shear and Young's moduli", "method": {"name": "small strains, starting from the crystal as relaxed in rev-vdW-DF2", "program": "VASP 6.6.1", "run_in": "rev-vdW-DF2", "as_run": ["VASP strained the relaxed crystal, in rev-vdW-DF2."], "in_general": "The cell is strained slightly along each independent direction, its atoms are relaxed, and the elastic constants are read from the stresses, in the ground state's own method and magnetic order. The moduli are Hill's means for a dense polycrystal at 0 K. They say how a perfect crystal gives at first, and nothing of when it yields or breaks. Our DFT code, VASP or ABINIT gives the forces and stresses, and our own scripts fit the constants to them. Outside our DFT code they also relax the atoms, and they correct VASP's stress for its cutoff."}, "notes": ["VASP strained the relaxed crystal, in rev-vdW-DF2."], "structure": {"cell": {"a": 5.862, "b": 11.758, "c": 8.205}, "sites": [["Pb", "4g", 0.2151, 0.1286, 0], ["Pb", "4h", 0.211, 0.1229, 0.5], ["Hf", "8i", 0.2441, 0.3755, 0.2504], ["O", "4e", 0, 0, 0.2942], ["O", "4f", 0, 0.5, 0.2723], ["O", "4g", 0.2083, 0.905, 0], ["O", "4h", 0.2313, 0.8441, 0.5], ["O", "8i", 0.0254, 0.2404, 0.2191]], "relaxed_in": "rev-vdW-DF2", "starting_structure": "a measured one from the Crystallography Open Database"}, "values": {"bulk_modulus_in_GPa": 134, "shear_modulus_in_GPa": 77, "Young's_modulus_in_GPa": 194}, "notes_on_the_results": {"notes": ["Elastic constants in GPa (atoms relaxed under strains of about 1%, x along a and y in the plane of a and b): C₁₁ = 211, C₁₂ = 92.4, C₁₃ = 60.9, C₂₂ = 266, C₂₃ = 90.3, C₃₃ = 257, C₄₄ = 72.8, C₅₅ = 66.7, C₆₆ = 84.6.", "A polycrystal, by Hill's mean: bulk modulus 134 GPa, shear modulus 76.9 GPa, Young's modulus 194 GPa, Poisson's ratio 0.26."]}, "run_times": {"this_calculation": ["The learned potential PET-OMat, finite-difference Hessian to precondition DFT's relaxation, 7 runs (40 atoms): 11 to 21 s each on 4 vCPUs, summing to 2.1 min.", "VASP, rev-vdW-DF2 relaxation in a fixed cell for the elastic constants, 7 runs (40 atoms, 36 k-points): from 13 min (2 steps) to 41 min (7 steps) on 32 vCPUs, summing to 2.5 h.", "Together these used 80 vCPU-hours."]}}